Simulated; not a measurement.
{"formula": "BaZr(BO3)2", "space_group": "R-3c", "property": "elastic stiffness", "method": {"name": "r²SCAN, from the stresses under strains of about 1% with the atoms relaxed, at 0 K", "program": "dft", "known_error": "In our tests of r²SCAN on semiconductors and insulators without moments, the bulk modulus was typically 6% from the measured one (167 crystals), and the shear modulus 4%, mostly too high (57)."}, "notes": ["The constants are the independent ones, in Voigt's notation, with x along a and y in the plane of a and b.", "The first three moduli are a polycrystal's, as Hill's means of Reuss's and Voigt's bounds, and they give the sound speeds and the Debye temperature. The hydrostatic bulk modulus is a single crystal's, in the limit of zero pressure. The minimum conductivity is Cahill's estimate of what vibrations alone would carry in the same solid fully disordered, at high temperature, and isn't the crystal's.", "An elastically stable crystal can still have unstable vibrations.", "The remaining notes are on the crystal's structure and ground state.", "The gap in r²SCAN is typically 20 to 30% too narrow, by our tests."], "caution": "Some of these results are doubtful; see the notes after them.", "values": {"bulk_modulus_GPa": 97.6, "shear_modulus_GPa": 35.9, "young_modulus_GPa": 95.8, "poisson_ratio": 0.34, "elastically_stable": true, "elastic_constants_GPa": {"C11": 231, "C12": 77.7, "C13": 69.1, "C33": 89.9, "C44": 17.1, "C14": -6.9}, "density_g_per_cm3": 4.37, "hydrostatic_bulk_modulus_GPa": 85.8, "bulk_modulus_bounds_GPa": [85.8, 109], "shear_modulus_bounds_GPa": [27.1, 44.6], "universal_anisotropy_index": 3.5, "bulk_over_shear_modulus": 2.72, "young_moduli_along_x_y_z_GPa": [171, 171, 59.0], "linear_compressibilities_along_x_y_z_per_TPa": [1.14, 1.14, 9.37], "longitudinal_sound_speed_km_per_s": 5.77, "transverse_sound_speed_km_per_s": 2.86, "mean_sound_speed_km_per_s": 3.21, "debye_temperature_K": 405, "minimum_lattice_thermal_conductivity_W_per_m_K": 1.1}, "structure": {"cell": {"a": 5.173, "c": 34.043}, "sites": [["Ba", "6a", 0, 0, 0.25], ["Zr", "6b", 0, 0, 0], ["B", "12c", 0, 0, 0.1309], ["O", "36f", 0.0347, 0.459, 0.2968]], "relaxed_in": "r²SCAN", "starting_structure": "a measured one from the Crystallography Open Database"}, "ground_state": {"method": "r²SCAN", "program": "dft", "energy_above_hull_meV_per_atom": 0, "magnetic_order": "none"}, "notes_on_the_results": {"notes": ["The crystal is so anisotropic that its polycrystal's shear modulus, and what follows from that, is only a rough guide."]}, "run_times": {"this_property": ["r²SCAN relaxation in a fixed cell for the elastic constants, 5 runs (20 atoms, 100 k-points): from 6 s (1 step) to 48 s (7 steps) on 16 vCPUs, summing to 2.7 min."]}}